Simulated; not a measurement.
{"formula": "RbBeSnBr5", "space_group": "C2/c", "property": "electric field gradients and quadrupole couplings", "method": {"name": "r²SCAN+rVV10", "program": "dft", "known_error": "In our tests on 74 crystals, 83 quadrupole couplings of various elements lay typically 10% from the measured ones, and within 25% four times in five, though small ones can be far off."}, "notes": ["The gradients are for atoms at rest. Vzz is the tensor's principal value of largest size. A coupling is the size of eQVzz/h, for the isotope's tabulated quadrupole moment Q (Stone, IAEA, INDC(NDS)-0833, 2021). A site's number counts its element's sites in the structure's order.", "Spin–orbit coupling is left out, which can move the gradients at and beside Sn. In our tests it moved some heavy elements' by next to nothing, and Bi's in Bi₂Se₃ by over half.", "The remaining notes are on the crystal's structure and ground state.", "The gap of a halide in r²SCAN+rVV10 is typically 25 to 35% too narrow, by our tests."], "caution": "Some of these results are doubtful; see the notes after them.", "structure": {"cell": {"a": 9.352, "b": 12.548, "c": 10.054, "beta": 115.6}, "sites": [["Rb", "4e", 0, 0.3626, 0.25], ["Be", "4e", 0, 0.6893, 0.25], ["Sn", "4a", 0, 0, 0], ["Br", "4e", 0, 0.1026, 0.25], ["Br", "8f", 0.1197, 0.2147, 0.6458], ["Br", "8f", 0.1701, 0.4113, 0.9311]], "relaxed_in": "r²SCAN+rVV10", "starting_structure": "a calculated one from the Alexandria database"}, "values": {"sites": {"Rb": {"Vzz_1e21_V_per_m2": 4.07, "asymmetry": 0.93, "isotope": "87Rb", "quadrupole_coupling_size_MHz": 13.1, "highest_NQR_line_MHz": 7.45}, "Be": {"Vzz_1e21_V_per_m2": -0.041, "asymmetry": 0.01, "isotope": "9Be", "quadrupole_coupling_size_MHz": 0.052, "highest_NQR_line_MHz": 0.026}, "Sn": {"Vzz_1e21_V_per_m2": -10.9, "asymmetry": 0.28}, "Br1": {"Vzz_1e21_V_per_m2": 16.3, "asymmetry": 0.61, "Vzz_axis": "along c", "isotope": "79Br", "quadrupole_coupling_size_MHz": 122, "highest_NQR_line_MHz": 64.4}, "Br2": {"Vzz_1e21_V_per_m2": 21.9, "asymmetry": 0.51, "Vzz_axis": "at 16° to its shortest bond (to Be)", "isotope": "79Br", "quadrupole_coupling_size_MHz": 163, "highest_NQR_line_MHz": 85.1}, "Br3": {"Vzz_1e21_V_per_m2": 22.5, "asymmetry": 0.4, "Vzz_axis": "at 15° to its shortest bond (to Be)", "isotope": "79Br", "quadrupole_coupling_size_MHz": 168, "highest_NQR_line_MHz": 86.1}}}, "ground_state": {"method": "r²SCAN+rVV10", "program": "dft", "energy_above_hull_meV_per_atom": 68, "magnetic_order": "none"}, "notes_on_the_results": {"notes": ["By Löwdin's projections, Br1's p orbital along the axis of Vzz holds 1.67 electrons, and the two across it 1.88 each on average; Br2's p orbital along the axis of Vzz holds 1.63 electrons, and the two across it 1.87 each on average; Br3's p orbital along the axis of Vzz holds 1.62 electrons, and the two across it 1.88 each on average. These counts move charge from anions to cations, so they compare only between sites with like neighbours, and to about 0.03 electron. In our tests such counts followed large changes of a gradient, but not always those of about 10%.", "Where the asymmetry is near 1, Vzz's sign and axis say little."]}, "run_times": {"this_property": ["r²SCAN+rVV10 single point with electric field gradients (16 atoms, 84 k-points): 7 s on 16 vCPUs (AMD EPYC).", "r²SCAN+rVV10 single point (16 atoms, 84 k-points): 19 s on 16 vCPUs (Intel Xeon).", "Together these used 6.9 vCPU-minutes."]}}